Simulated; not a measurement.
{"formula": "Ba4N2IBr", "space_group": "R-3m", "property": "refractive index and optical absorption", "method": {"name": "r²SCAN+rVV10 by independent particles, moved to HSE06's gap, without excitons, local fields, phonons or spin–orbit coupling", "program": "dft", "known_error": "In our tests on 54 crystals with direct gaps over 1.2 eV, it missed the refractive index measured below the gap by 3% on average, while Abbe numbers were about a quarter too high, and absorption near the edge was often only half the measured."}, "notes": ["If p, d or f levels of I form a band edge, spin–orbit coupling mixes them, which can brighten a weak or forbidden transition, though not one that parity forbids, and can shrink the spread between polarisations.", "The onsets share the error of HSE06's gap. In our tests on 150 semiconductors to which it gave 1 to 4 eV, HSE06 missed the measured gap by 0.3 eV on average, and was up to about 1 eV too narrow in ionic ones.", "Coordinates of k are in the reciprocal axes of the conventional cell.", "The remaining notes are on the crystal's structure and ground state.", "The gap in r²SCAN+rVV10 is typically 20 to 30% too narrow, by our tests."], "caution": "Some of these results are doubtful; see the notes after them.", "structure": {"cell": {"a": 4.144, "c": 48.453}, "sites": [["Ba", "6c", 0, 0, 0.1159], ["Ba", "6c", 0, 0, 0.3893], ["N", "6c", 0, 0, 0.2473], ["I", "3a", 0, 0, 0], ["Br", "3b", 0, 0, 0.5]], "relaxed_in": "r²SCAN+rVV10", "starting_structure": "a calculated one, made by putting other elements into a structure from the Materials Project or the Crystallography Open Database and relaxing it with the learned potential PET-OMat"}, "values": {"refractive_index_at_long_wavelengths": 2.26, "electronic_permittivity": 5.09, "refractive_index_at_589_nm": 2.45, "refractive_index_at_589_nm_by_polarisation": {"across c": 2.44, "along c": 2.46}, "birefringence_at_long_wavelengths": 0.008, "birefringence_at_589_nm": 0.022, "abbe_number": null, "onset_of_direct_absorption_at_1_per_μm_eV": 2.44, "onset_above_band_gap_eV": 0.52, "onset_of_direct_absorption_at_10_per_μm_eV": 2.95, "direct_absorption_at_589_nm_per_μm": 0.18, "efficiency_of_an_ideal_solar_cell_0.5_μm_thick_by_direct_absorption_percent": 12.7}, "ground_state": {"method": "r²SCAN+rVV10", "program": "dft", "energy_above_hull_meV_per_atom": 1, "magnetic_order": "none"}, "notes_on_the_results": {"notes": ["Every transition is moved up by 0.68 eV, which makes the least direct gap 1.92 eV, as in HSE06. That is also its band gap.", "The transition across r²SCAN+rVV10's least direct gap, at the zone-boundary point k = (0, 0.5, 1), is weak: its Kane energy 2|p|²/m is 0.01 eV, as a mean over polarisations (0.01 across c and 0.02 along c). No transition at that point up to 3.0 eV higher has a mean Kane energy of 1 eV.", "Direct absorption that is under 1 per μm, but can still matter in a thick piece, begins at the least direct gap of 1.92 eV.", "Some polarisation reaches 1 per μm at 2.35 eV, and at 2.62 eV all of them do, a spread of 0.28 eV. By axis, it is first reached at 2.35 eV across c and 2.62 eV along c.", "Up to 9 eV, the mean ε₂, smoothed by 0.1 eV, has peaks of 3.4 at 3.5 eV, 5.8 at 4.8 eV and 5.8 at 7.5 eV.", "Light of 589 nm lies above the direct gap, so the index there is the real part of a complex one, which we haven't tested and which can change fast with the wavelength. The mean index rises by 0.2124 from 656 to 486 nm, for an Abbe number of 6.8, which doesn't count, since the crystal absorbs at or near those wavelengths.", "Sunlight (AM1.5G) offers 16.6 mA/cm² above the band gap of 1.92 eV, of which a film 500 nm thick on a mirror, with no reflection at its front, absorbs 8.7. With only the radiative loss of a perfect absorber with that gap, a film's efficiency would be 12.7%."]}, "run_times": {"this_property": ["HSE06 single point with band energies (8 atoms, 100 k-points, bands at 1 k-point): 21 s on 16 vCPUs (AMD EPYC).", "r²SCAN+rVV10 single point with independent-particle optics (8 atoms, 100 k-points, 100 bands, k·p interpolation between the k-points): 26 s on 4 vCPUs (AMD EPYC).", "r²SCAN+rVV10 single point with independent-particle optics (8 atoms, 100 k-points, 1 k-point for the optics, 34 empty bands): 18 s on 4 vCPUs (AMD EPYC).", "Together these used 8.5 vCPU-minutes."]}}